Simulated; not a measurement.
{"formula": "RbNaNpCl6", "space_group": "P-31c", "property": "band gap", "method": {"name": "HSE06, without phonons or spin–orbit coupling", "program": "dft", "known_error": "We have no test on such magnets, and in our tests on four magnetic dioxides of actinides HSE06 missed the measured gap by 0.3 eV on average."}, "notes": ["Spin–orbit coupling, which is left out, splits a partly filled f shell, and may change this gap markedly.", "The remaining notes are on the crystal's structure and ground state.", "A partly filled 5f shell has several states in r²SCAN, and a calculation can end in one that is up to 0.1 eV per atom above the lowest, with another gap and another ranking of the magnetic orders.", "The ground state's moments on neptunium are the spins alone, without the orbital moments that spin–orbit coupling brings. The real moments on neptunium, and their order, may be quite different, or they may vanish.", "r²SCAN puts the filled 5f levels of neptunium too high and the empty ones too low, so the real gap may be much wider than r²SCAN's, as it was by 1.5 to 2 eV in our tests of three dioxides.", "r²SCAN+rVV10 can choose the wrong magnetic order, or give one to a crystal that really has none."], "caution": "The crystal's structure or ground state is in some doubt; see the notes after the results.", "values": {"band_gap_eV": 3.72, "gap_type": "direct", "valence_top_at": "Γ", "conduction_bottom_at": "Γ", "least_direct_gap_eV": 3.72, "band_gap_with_spin_orbit_eV": null}, "structure": {"cell": {"a": 7.054, "c": 13.62}, "sites": [["Rb", "2b", 0, 0, 0], ["Na", "2c", "1/3", "2/3", 0.25], ["Np", "2d", "2/3", "1/3", 0.25], ["Cl", "12i", 0.0173, 0.3792, 0.6394]], "relaxed_in": "r²SCAN+rVV10", "starting_structure": "a calculated one from the Alexandria database"}, "ground_state": {"method": "r²SCAN+rVV10", "program": "dft", "energy_above_hull_meV_per_atom": 21, "band_gap_eV": 1.88, "band_gap_with_spin_orbit_eV": 1.64, "magnetic_order": "ferromagnetic", "kind_of_order_is_decided_in_this_method": false}, "notes_on_the_results": {"notes": ["Both edges belong to the majority spin.", "HSE06 with spin–orbit coupling isn't set up here for magnets. The change that the coupling makes in r²SCAN+rVV10 would leave a gap of 3.47 eV, but what it does to this partly filled shell there needn't hold in HSE06.", "The remaining notes are on the crystal's structure and ground state.", "The magnetic order is undecided, since the lowest states are too close to rank with confidence. The spins lie 7.1 Å or more apart and hardly couple, so they would be paramagnetic at all but the lowest temperatures."]}, "run_times": {"this_property": ["HSE06 single point with band energies (18 atoms, 18 k-points, bands at 4 k-points, spin-polarised): 4.0 min on 16 vCPUs (AMD EPYC).", "HSE06 single point with band energies (18 atoms, 18 k-points, bands at 4 k-points, spin-polarised): 3.8 min on 32 vCPUs (Intel Xeon).", "PBEsol+U single point, 7 runs (18 atoms, 2×2×2 k-mesh, spin-polarised): 15 s to 4.4 min each on 4 vCPUs (Intel Xeon), summing to 18 min.", "PBEsol+U search for the lowest filling of the orbitals (18 atoms, 2×2×2 k-mesh, spin-polarised, light settings): 7.2 min on 4 vCPUs (Intel Xeon).", "Together these used 4.8 vCPU-hours."]}}